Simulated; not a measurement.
{"material": "amorphous Si₅₃Zn₁₈B₁₆Al₁₃ oxide", "nominal_atomic_percent": {"Al": 4.86, "B": 5.98, "O": 62.62, "Si": 19.81, "Zn": 6.73}, "how_its_cells_were_made": "The learned potential PET-MAD-S 1.6 cooled 6 melts of about 99 atoms (starting temperature 3800 to 4400 K) at 110 to 120 K/ps, with its pressure corrected to DFT's, to 45% of their starting temperature, and then to 300 K in a few ps. VASP, in r²SCAN+rVV10 without spin, then relaxed each glass's atoms and volume at 0 K. Springs kept the hot anions from pairing. So fast a quench leaves more disorder than a real glass has, and the composition may really crystallise or unmix.", "cell": "Number 6 of 6. One cell's values scatter about the glass's.", "atoms_in_the_cell": {"Al": 5, "B": 5, "O": 62, "Si": 20, "Zn": 7}, "structure": {"method": "A learned potential's quench, last relaxed in r²SCAN+rVV10 by our DFT code.", "cubic_cell_side_angstrom": 11.148, "positions_angstrom": {"Al": [[0.47, 0.91, 8.87], [3.17, 10.45, 3.43], [8.65, 2.22, 7.89], [0.28, 5.93, 2.85], [4.21, 1.78, 4.27]], "B": [[11.14, 8.95, 8.23], [4.56, 7.77, 4.72], [2.72, 2.14, 8.17], [8.72, 6.21, 3.05], [8.84, 8.07, 7.61]], "O": [[5.76, 1.94, 10.71], [10.19, 1.35, 7.69], [7.58, 9.52, 2.37], [7.27, 9.69, 10.86], [10.04, 11.03, 3.7], [3.49, 2.55, 9.32], [7.57, 6.39, 3.8], [8.17, 8.88, 8.59], [6.08, 0.18, 1.2], [1.44, 7.0, 3.58], [9.36, 8.02, 10.9], [7.15, 4.57, 10.24], [4.69, 0.3, 9.12], [1.76, 7.97, 6.08], [0.04, 1.59, 10.51], [3.36, 1.42, 7.19], [10.59, 2.28, 1.83], [5.83, 7.93, 4.97], [3.59, 8.72, 4.27], [3.12, 9.74, 1.85], [6.95, 7.18, 10.19], [3.48, 7.34, 8.01], [3.79, 9.4, 10.46], [2.96, 5.52, 9.93], [5.73, 2.7, 8.0], [10.23, 8.09, 7.73], [9.61, 5.45, 10.56], [1.41, 2.28, 8.29], [9.05, 0.51, 0.6], [4.64, 2.89, 1.49], [8.55, 6.43, 1.67], [7.81, 2.57, 6.42], [3.51, 3.4, 3.8], [3.02, 4.93, 1.48], [5.38, 8.65, 1.3], [3.56, 0.26, 5.0], [7.74, 0.96, 8.75], [9.88, 5.96, 3.63], [8.77, 10.48, 6.44], [3.24, 4.77, 7.3], [5.29, 5.7, 8.77], [9.07, 3.7, 8.65], [3.77, 6.61, 4.92], [0.76, 4.27, 3.09], [5.37, 2.32, 5.37], [2.03, 2.56, 1.69], [3.11, 7.34, 0.73], [8.2, 7.29, 6.79], [10.88, 10.34, 8.27], [1.24, 8.54, 8.57], [6.07, 4.65, 6.08], [1.96, 0.1, 9.6], [0.24, 11.11, 5.88], [0.01, 6.54, 1.23], [5.5, 10.81, 6.62], [5.14, 5.75, 0.24], [8.9, 2.94, 11.12], [4.25, 0.82, 2.76], [1.47, 10.33, 3.71], [3.56, 0.74, 0.26], [0.84, 1.72, 3.96], [3.1, 9.9, 7.23]], "Si": [[3.32, 3.53, 2.18], [7.98, 8.4, 10.12], [2.44, 8.44, 7.49], [6.14, 5.8, 10.13], [10.14, 11.06, 6.88], [9.97, 1.84, 0.43], [3.96, 11.14, 6.6], [4.83, 1.29, 1.15], [9.73, 6.61, 0.54], [3.53, 5.87, 0.26], [3.45, 10.91, 10.05], [8.71, 4.21, 10.09], [6.53, 9.77, 1.16], [0.69, 2.74, 2.74], [2.37, 7.56, 4.67], [3.79, 8.78, 0.82], [6.29, 3.06, 6.46], [0.35, 0.16, 4.26], [5.06, 1.92, 9.23], [3.68, 5.77, 8.45]], "Zn": [[2.0, 1.99, 10.85], [7.46, 0.86, 10.59], [7.08, 8.19, 3.58], [7.16, 10.79, 7.41], [4.13, 4.73, 5.63], [7.2, 6.16, 5.74], [9.11, 10.72, 2.23]]}}, "density": {"method": "The volume that VASP's r²SCAN+rVV10 gave after the learned potential's quench.", "known_error": "It was 4% from the measured density (root mean square) in 45 oxide glasses and dense films.", "g_per_cm3": 2.64}, "thermal_conductivity": {"method": "Calculated by the harmonic theory of Allen and Feldman, in r²SCAN+rVV10 without spin, by our plane-wave PAW DFT code. That relaxed the cell's atoms again at its volume, to 0.003 eV/Å, and found its force constants by perturbation theory, at 500 eV and Γ. They were interpolated to 4×4×4 wavevectors, with the long-ranged forces of the Born charges. A mode's diffusivity sums its couplings to the others by the heat flux, and we gave that sum's delta function a Gaussian's standard deviation of 1.5 meV, which is four spacings of the lower half of the modes. The modes have Bose–Einstein statistics, and the structure is frozen at every temperature. Anharmonicity, the long free paths of sound waves, any electrons' heat and a film's interfaces are left out.", "known_error": "It usually reads low, and it failed its check on films. For about 55 bulk oxide glasses at room temperature, it gave a median 0.8 of the measured value, and 0.65 to 1.1 for eight in ten. About a quarter of those were measured as diffusivities, which we multiplied by our own heat capacities. For 19 oxide and nitride films the median was 0.8 too, but that range was 0.5 to 1.6, and it predicted the changes between one laboratory's films no better than assuming none. In–Zn and In–Ga–Zn oxides read 0.45 to 0.75, and no oxide of Hf or Zr could be checked. Other temperatures are nearly unchecked, and the cold values can be much lower still, as Si₃N₄'s was at 100 K.", "at_300_k_w_per_m_k": 0.751, "along_x_y_and_z_at_300_k_w_per_m_k": [0.77, 0.694, 0.789], "by_temperature_w_per_m_k": {"100 K": 0.385, "150 K": 0.526, "200 K": 0.625, "250 K": 0.697, "300 K": 0.751, "400 K": 0.825, "500 K": 0.872, "600 K": 0.903}}, "dielectric_response": {"method": "Perturbation theory in r²SCAN+rVV10 by our DFT code, on a shifted 2×2×2 mesh, with the ions' part from the harmonic modes at Γ. One soft mode can dominate that part in a cell.", "known_error": "These weren't themselves checked against measurements. In 356 oxide cells both constants were a median 2% above those of a method in VASP, whose static constant erred by about 25% against measured oxides. That one was 1.6 to 1.8 times too high for five of nine films with much La or Zr, and only 0.4 to 0.6 of the four highest measured constants, those of Nb₂O₅, SrTa₂O₆, LaLuO₃ and a bismuth borate.", "electronic_dielectric_constant": 2.36, "static_dielectric_constant": 5.99, "mean_born_charges_e": {"Al": 2.75, "B": 2.13, "O": -1.64, "Si": 3.16, "Zn": 2.02}}, "run_times": ["r²SCAN+rVV10 relaxation, perturbation theory with a field and Allen–Feldman sums in our DFT code (99 atoms): 446 s on 16 vCPUs (AMD EPYC)."]}